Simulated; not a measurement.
{"formula": "Mn12O7F17", "space_group": "P1", "property": "band gap", "method": {"name": "HSE06, without phonons or spin–orbit coupling", "program": "dft", "known_error": "In our tests on 44 magnetic insulators of 3d metals, HSE06 missed the measured gap, mostly an edge of absorption, by 0.7 eV on average, and was usually too wide."}, "notes": ["Whether the gap is direct is judged in the zone of the magnetic cell, which is twice as large as the crystal's primitive cell and folds its bands.", "The remaining notes are on the crystal's structure and ground state.", "r²SCAN+U can choose the wrong magnetic order, or give one to a crystal that really has none."], "structure": {"cell": {"a": 4.758, "b": 5.691, "c": 15.574, "alpha": 88.52, "beta": 89.84, "gamma": 84.77}, "sites": [["Mn", "1a", 0, 0, 0], ["Mn", "1a", 0.0089, 0.3263, 0.5221], ["Mn", "1a", 0.0197, 0.9746, 0.6784], ["Mn", "1a", 0.0248, 0.285, 0.8519], ["Mn", "1a", 0.0223, 1.0018, 0.3414], ["Mn", "1a", 0.4852, 0.8106, 0.8403], ["Mn", "1a", 0.5092, 0.8252, 0.4981], ["Mn", "1a", 0.4956, 0.8399, 0.175], ["Mn", "1a", 0.5026, 0.5039, 0.3404], ["Mn", "1a", 0.5095, 0.4628, 0.0119], ["Mn", "1a", 0.5294, 0.4846, 0.6785], ["Mn", "1a", 0.9916, 0.2974, 0.1912], ["O", "1a", 0.211, 0.0496, 0.2383], ["O", "1a", 0.2413, 0.0431, 0.9089], ["O", "1a", 0.2854, 0.759, 0.3894], ["O", "1a", 0.3038, 0.7482, 0.7254], ["O", "1a", 0.7762, 0.2677, 0.2916], ["O", "1a", 0.7963, 0.2466, 0.633], ["O", "1a", 0.7926, 0.2494, 0.9477], ["F", "1a", 0.2219, 0.2719, 0.0856], ["F", "1a", 0.258, 0.0301, 0.5777], ["F", "1a", 0.2643, 0.2517, 0.7474], ["F", "1a", 0.2748, 0.2625, 0.4111], ["F", "1a", 0.2555, 0.7694, 0.0617], ["F", "1a", 0.2698, 0.5377, 0.9004], ["F", "1a", 0.283, 0.5408, 0.2333], ["F", "1a", 0.3226, 0.528, 0.5681], ["F", "1a", 0.7317, 0.7485, 0.9541], ["F", "1a", 0.746, 0.5315, 0.4434], ["F", "1a", 0.7551, 0.5065, 0.7894], ["F", "1a", 0.7472, 0.7627, 0.284], ["F", "1a", 0.7409, 0.5279, 0.1284], ["F", "1a", 0.7774, 0.74, 0.6116], ["F", "1a", 0.7704, 0.0376, 0.1046], ["F", "1a", 0.8129, -0.0028, 0.7858], ["F", "1a", 0.8274, 0.0287, 0.4525]], "relaxed_in": "r²SCAN+U (U = 1.7 eV on Mn)", "starting_structure": "a calculated one from the Materials Project"}, "values": {"band_gap_eV": 1.53, "gap_type": "indirect", "least_direct_gap_eV": 1.68, "sizes_of_the_largest_moments_within_atomic_spheres_μB": {"Mn": 4.16}}, "ground_state": {"method": "r²SCAN+U", "program": "dft", "energy_above_hull_meV_per_atom": 41, "band_gap_eV": 0.76, "magnetic_order": "antiferromagnetic"}, "run_times": {"this_property": ["HSE06 single point with band energies (72 atoms, 9 k-points, bands at 3 k-points, spin-polarised): 4.2 min on 32 vCPUs (Intel Xeon)."]}}